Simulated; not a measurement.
{"property": "binding energies and charge levels of a defect pair", "host": "SiGe, ordered as zinc blende (the real alloy is random)", "formula": "SiGe", "space_group": "F-43m", "defect": "P on a site of Ge next to a vacancy of Si", "symbol": "P_Ge–v_Si", "method": "The defects' values and the gaps are calculated by DFT, and not measured. The main ones are the hybrid HSE06's, with r²SCAN's beside them where those were obtained. The program is the DFT code (and for some runs version 0.2.0), a plane-wave PAW code, at 420 eV, with one mean-value k-point in each supercell. In every functional the cell is held at r²SCAN's lattice, and the host's sites and the distances between them are r²SCAN's. At each charge r²SCAN relaxed many starts in the small cell (sites, bonds made or broken, spins and random moves), and the best of those in the main cell. HSE06 then relaxed the best few at the charges that might be stable, with further starts where a carrier might settle on one atom. In the main cell the lowest states' energies add r²SCAN's change from that k-point to a 2×2×2 mesh. Charged cells have Kumagai and Oba's correction (Phys. Rev. B 89, 195205), by our own code, with the static permittivity. Band edges are the perfect crystal's in the same functional, a hybrid's from a coarse mesh plus r²SCAN's change to a fine one, and they aren't shifted to the measured gap. As a check of the size, r²SCAN's lowest structures were relaxed again in the large cell. There is no spin–orbit coupling, dispersion term or vibrational energy. Each run's spin is collinear and fixed. Open shells with no net spin were tried only on dangling bonds in a covalent crystal, or where some moments had turned over by themselves. Holes on separate anions were mostly tried only with parallel spins, so their net spin is undecided.", "known_error": "Against 60 measured levels of pairs, most of them in Si and none a deep one in an oxide, this method's HSE06 missed by 0.09 eV on average and by at most 0.42, so close levels or spins may be in the wrong order, and 14 of the 60 came out metastable or at or beyond a band's edge. Against 18 measured binding energies HSE06 missed by 0.21 eV on average and by at most 0.74, nearly always binding too strongly. Other functionals' values weren't checked against measurements. Levels in wide-gap oxides and nitrides are probably less sure, since they move with the share of exact exchange. The large cell moved about 95% of r²SCAN's levels and bindings by 0.09 eV or less, though it tends to move a layered host's further. Searching 61 defects again, with three times the random moves, found a lower state in HSE06 for 5 of them, by 0.2 to 0.5 eV, and at 7 of 183 stable charges.", "definitions": "The two parts are nearest neighbours of their kinds of site, and an interstitial lies beside its partner or on an atom beside it. A binding energy is the separate parts' energy less the pair's, so it's positive where they attract. At a fixed charge the parts share it in the cheapest way that their counted states allow, which may leave a hole (h⁺) or an electron (e⁻) to the crystal. At a given Fermi level each has its own stable charge, and electrons come and go at that level. A neutral defect is the lowest of its neutral state and its charged ones with their carriers given to the crystal, at the band's edge or self-trapped. Each charge has the lowest sites, shape and spin that were found for it, so a level may join states on unlike sites. Levels are thermodynamic. Stable charges, structures and unlabelled values are HSE06's. A level at or just beyond an edge is of a localised state, and may lie inside the real gap, above all where HSE06's is too narrow. Another functional's values are for the same charges, from its own valence band, and may lie outside its own gap. They're left out where no such state was obtained in it, or its lowest isn't counted. A state isn't counted if a carrier has over 30% of its weight spread on the far half of the atoms, so shallow, hydrogen-like levels are missing, and such a donor or acceptor shows as charged across the gap. Nor is one in which the host breaks down at an extreme charge, by joining its anions with more holes than the parts bring or by further atoms leaving their sites, though most that have a milder charge's shape do count, as do most pairs with v_O at +2. Such states weren't searched in full. A state's energy is its cell's less the perfect cell's, with its electrons exchanged at the valence band's top and no reservoir for its atoms. Its nearest atoms are in Å from its middle. An atom's moment is the spin in its share of the cell, which can be a neighbour's dangling bond's. A small v is a vacancy.", "notes_with_values_in_HSE06_unless_they_name_another_method": ["Some of these results are doubtful; see the notes after them."], "band_gap_eV": {"HSE06": 1.1, "r2SCAN": 0.77}, "binding_energies": {"at_fixed_charge": [{"reaction": "P_Ge(+1) + v_Si(0) → P_Ge–v_Si(+1)", "binding_eV": {"HSE06": 0.74, "r2SCAN": 0.78, "r2SCAN_in_the_large_cell": 0.87}}, {"reaction": "P_Ge(+1) + v_Si(-1) → P_Ge–v_Si(0)", "binding_eV": {"HSE06": 0.99, "r2SCAN": 1.01, "r2SCAN_in_the_large_cell": 1.05}}, {"reaction": "P_Ge(+1) + v_Si(-2) → P_Ge–v_Si(-1)", "binding_eV": {"HSE06": 1.39, "r2SCAN": 1.37, "r2SCAN_in_the_large_cell": 1.35}}, {"reaction": "P_Ge(+1) + v_Si(-3) → P_Ge–v_Si(-2)", "binding_eV": {"HSE06": 1.59, "r2SCAN": 1.58, "r2SCAN_in_the_large_cell": 1.57}}], "by_fermi_level_in_HSE06": [{"fermi_level": "the valence band's top", "reaction": "P_Ge(+1) + v_Si(+1) + e⁻ → P_Ge–v_Si(+1)", "binding_eV": {"HSE06": 0.6}}, {"fermi_level": "mid-gap", "reaction": "P_Ge(+1) + v_Si(-1) + e⁻ → P_Ge–v_Si(-1)", "binding_eV": {"HSE06": 1.08}}, {"fermi_level": "the conduction band's bottom", "reaction": "P_Ge(+1) + v_Si(-3) → P_Ge–v_Si(-2)", "binding_eV": {"HSE06": 1.59}}], "between_neutral_defects_in_HSE06": {"binding_eV": {"HSE06": 1.72}, "with_their_carriers_in_the_crystal": ["P_Ge(+1)"]}}, "stable_charges_in_HSE06": [1, 0, -1, -2], "charge_transition_levels": [{"transition": "(+1/0)", "above_valence_band_eV": {"HSE06": 0.11, "r2SCAN": -0.01, "r2SCAN_in_the_large_cell": 0.06}, "below_conduction_band_in_HSE06_eV": 0.98}, {"transition": "(0/-1)", "above_valence_band_eV": {"HSE06": 0.46, "r2SCAN": 0.29, "r2SCAN_in_the_large_cell": 0.34}, "below_conduction_band_in_HSE06_eV": 0.63}, {"transition": "(-1/-2)", "above_valence_band_eV": {"HSE06": 0.84, "r2SCAN": 0.65, "r2SCAN_in_the_large_cell": 0.63}, "below_conduction_band_in_HSE06_eV": 0.25}], "levels_at_or_just_beyond_an_edge_in_HSE06": [{"transition": "(-2/-3)", "above_valence_band_eV": {"HSE06": 1.09, "r2SCAN": 0.91, "r2SCAN_in_the_large_cell": 0.9}, "below_conduction_band_in_HSE06_eV": 0.01}], "parts_alone": {"P_Ge": {"stable_charges_in_HSE06": [1], "charge_transition_levels": []}, "v_Si": {"stable_charges_in_HSE06": [1, 0, -1, -2, -3], "charge_transition_levels": [{"transition": "(+1/0)", "above_valence_band_eV": {"HSE06": 0.14, "r2SCAN": 0.04, "r2SCAN_in_the_large_cell": 0.07}, "below_conduction_band_in_HSE06_eV": 0.96}, {"transition": "(0/-1)", "above_valence_band_eV": {"HSE06": 0.37, "r2SCAN": 0.22, "r2SCAN_in_the_large_cell": 0.24}, "below_conduction_band_in_HSE06_eV": 0.73}, {"transition": "(-1/-2)", "above_valence_band_eV": {"HSE06": 0.86, "r2SCAN": 0.65, "r2SCAN_in_the_large_cell": 0.63}, "below_conduction_band_in_HSE06_eV": 0.24}, {"transition": "(-2/-3)", "above_valence_band_eV": {"HSE06": 1.04, "r2SCAN": 0.86, "r2SCAN_in_the_large_cell": 0.86}, "below_conduction_band_in_HSE06_eV": 0.06}], "levels_at_or_just_beyond_an_edge_in_HSE06": [{"transition": "(+2/+1)", "above_valence_band_eV": {"HSE06": -0.06, "r2SCAN": -0.26, "r2SCAN_in_the_large_cell": -0.21}, "below_conduction_band_in_HSE06_eV": 1.16}]}}, "states": [{"method": "HSE06, with r²SCAN's change to the finer mesh in its energy", "charge": 1, "stable_for_fermi_levels_eV": [0.0, 0.11], "net_spin_μB": 0, "structure": "One P lies on a 4-fold site of Ge, with 3 Si at 2.29 to 2.30 Å. A 4-fold site of Si is empty, 2.39 Å from the P.", "energy_eV": {"HSE06": 4178.413}, "of_which_Kumagai_Oba_correction_eV": 0.005, "nearest_atoms": ["P -0.70 0.69 0.68", "Ge 1.99 -1.97 0.41", "Si -2.06 2.06 -0.54", "Si -2.05 -0.56 2.06", "Si 0.56 2.05 2.06", "Ge 2.12 0.56 -2.02", "Ge -0.60 -2.14 -2.06"]}, {"method": "HSE06, with r²SCAN's change to the finer mesh in its energy", "charge": 0, "stable_for_fermi_levels_eV": [0.11, 0.46], "net_spin_μB": 1, "structure": "One P lies on a 4-fold site of Ge, with 3 Si at 2.30 Å. A 4-fold site of Si is empty, 2.38 Å from the P. Its largest moments, in μB, are 0.45 on Ge.", "energy_eV": {"HSE06": 4178.527}, "of_which_Kumagai_Oba_correction_eV": 0, "nearest_atoms": ["P 0.69 -0.69 0.69", "Ge 0.41 1.84 -2.06", "Ge -1.84 -0.41 -2.06", "Si -0.56 -2.05 2.06", "Si 2.05 0.56 2.06", "Si 2.05 -2.05 -0.56", "Ge -2.04 2.04 0.62"]}, {"method": "HSE06, with r²SCAN's change to the finer mesh in its energy", "charge": -1, "stable_for_fermi_levels_eV": [0.46, 0.84], "net_spin_μB": 2, "structure": "One P lies on a 4-fold site of Ge, with 3 Si at 2.30 Å. A 4-fold site of Si is empty, 2.36 Å from the P. Its largest moments, in μB, are 0.32 on Ge, 0.32 on Ge and 0.32 on Ge.", "energy_eV": {"HSE06": 4178.989}, "of_which_Kumagai_Oba_correction_eV": 0.156, "nearest_atoms": ["P 0.68 -0.68 0.68", "Ge 0.49 1.94 -1.94", "Ge -1.94 -0.49 -1.94", "Ge -1.94 1.94 0.50", "Si -0.56 -2.05 2.05", "Si 2.05 0.56 2.05", "Si 2.05 -2.05 -0.56"], "next_state_found": {"method": "HSE06, with r²SCAN's change to the finer mesh in its energy", "higher_by_eV": {"HSE06": 0.07}, "net_spin_μB": 0, "structure": "One P lies on a 4-fold site of Ge, with 3 Si at 2.30 Å. A 4-fold site of Si is empty, 2.38 Å from the P."}}, {"method": "HSE06, with r²SCAN's change to the finer mesh in its energy", "charge": -2, "stable_for_fermi_levels_eV": [0.84, 1.09], "net_spin_μB": 1, "structure": "One P lies on a 4-fold site of Ge, with 3 Si at 2.30 Å. A 4-fold site of Si is empty, 2.36 Å from the P. Its largest moments, in μB, are 0.21 on Ge and 0.21 on Ge.", "energy_eV": {"HSE06": 4179.832}, "of_which_Kumagai_Oba_correction_eV": 0.474, "nearest_atoms": ["P 0.69 0.68 -0.68", "Ge 0.45 -1.85 1.84", "Ge -1.96 0.44 1.84", "Ge -1.96 -1.84 -0.44", "Si 2.05 -0.57 -2.04", "Si 2.05 2.04 0.57", "Si -0.57 2.04 -2.04"]}, {"method": "HSE06, with r²SCAN's change to the finer mesh in its energy", "charge": -3, "stable_for_fermi_levels_eV": null, "net_spin_μB": 0, "structure": "One P lies on a 4-fold site of Ge, with 3 Si at 2.30 Å. A 4-fold site of Si is empty, 2.35 Å from the P.", "energy_eV": {"HSE06": 4180.917}, "of_which_Kumagai_Oba_correction_eV": 0.955}], "search": {"charges_tried": [-5, -4, -3, -2, -1, 0, 1, 2, 3], "r2SCAN_relaxations_in_the_small_cell": 412, "r2SCAN_relaxations_in_the_main_cell": 75, "HSE06_relaxations": 13}, "host_crystal": {"lattice": "relaxed in r²SCAN", "primitive_cell_Å": ["2.7725 -2.7725 0.0000", "-2.7725 0.0000 -2.7724", "2.7725 2.7725 0.0000"], "atoms_Å": ["Ge 2.7725 2.7725 0.0000", "Si 1.3863 -1.3863 -1.3862"], "static_permittivity_in_r2SCAN_xx_yy_zz": [13.0, 13.0, 13.0], "supercells": {"small": {"atoms": 64, "nearest_image_Å": 11.1}, "main": {"atoms": 216, "nearest_image_Å": 16.6, "matrix": [[3, 6, 3], [3, 0, 3], [3, 0, -3]], "k_point": [0.23, -0.23, -0.25]}, "large": {"atoms": 512, "nearest_image_Å": 22.2}}}, "notes_on_the_results": {"notes_with_values_in_HSE06_unless_they_name_another_method": ["P_Ge–v_Si(-1) has another spin within 0.1 eV, so its spin is undecided.", "v_Si(0) has another spin within 0.1 eV, so its spin is undecided.", "v_Si(-2) has another spin within 0.1 eV, so its spin is undecided."]}, "run_times": ["search of many r²SCAN relaxations, four at a time, in the small cell, 14 runs (63 to 64 atoms): 618 to 2,517 s each on 16 vCPUs (AMD EPYC, Intel Xeon).", "r²SCAN relaxation, in the main cell, 77 runs: 5 to 14 s each on one H100.", "HSE06 band edges, in the primitive cell (2 atoms): 12 s on 32 vCPUs (AMD EPYC).", "r²SCAN band edges, in the primitive cell, 2 runs (2 atoms): 7 to 19 s each on 32 vCPUs (AMD EPYC).", "HSE06 relaxation, in the main cell, 14 runs: 10 to 56 s each on one H100.", "r²SCAN single point, in the main cell on 2×2×2 k-points, 16 runs: 7 to 14 s each on one H100.", "r²SCAN single point, in the main cell, 7 runs: 4 to 6 s each on one H100.", "r²SCAN relaxation, in the large cell, 6 runs: 13 to 33 s each on one H100."]}